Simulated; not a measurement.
{"formula": "Cu3NbTe4", "space_group": "P-43m", "property": "point defect", "of": {"defect": "Cu on Nb's site"}, "method": {"name": "r²SCAN+rVV10 supercell at one k-point, searched from several starting structures in PBEsol, corrected for its size, and set against HSE06's band edges", "program": "VASP 6.6.1, with our DFT code for the band edges and the permittivity, and pydefect 0.10.1 for the correction", "known_error": "This sort of defect wasn't checked systematically, but donors' levels deeper than 0.1 eV were 0.4 eV from measured ones on average, and anion vacancies' 0.6 eV; formation energies were 0.5 eV off for Schottky and Frenkel pairs, nearly all in halides, and a like calculation of neutral oxygen vacancies was 0.8 eV off."}, "notes": ["Charges from +2 to −4 were calculated, in a supercell of 48 atoms whose images lie 10.2 Å apart. There, at one mean-value k-point, away from Γ, VASP relaxed 26 defect structures with PBEsol, and then, with r²SCAN+rVV10, the best at each charge that the defect held. A relaxation stops, often at its first step in the second functional, once it is predicted to gain under 4 meV more in the first or 8 meV in the second, and that gain is counted. One that runs out of steps may have up to 50 meV left. The size correction (after Kumagai and Oba) uses a static permittivity of 9.8.", "The remaining notes are on the crystal's structure and ground state.", "r²SCAN+rVV10 puts Cu's and Ag's filled d levels too high, so such a compound's gap is typically 0.6 to 1.1 eV too narrow, and can close."], "values": {"host_band_gap_eV": 1.52, "stable_charges": null, "transition_levels": [{"charges": "+1/0", "above_valence_band_eV": null, "below_conduction_band_eV": null}, {"charges": "0/-1", "above_valence_band_eV": null, "below_conduction_band_eV": null}, {"charges": "-1/-2", "above_valence_band_eV": null, "below_conduction_band_eV": null}], "formation_energy_with_fermi_level_at_valence_band_top_eV": {"+1": null, "0": null, "-1": null, "-2": null, "-3": 4.66, "-4": 6.56}, "formation_energy_with_fermi_level_in_mid_gap_eV": null, "growth_for_these_energies": {"favours_the_defect": "most", "chemical_potentials_from_elements_at_0_K_eV": {"Cu": -0.07, "Nb": -2.15}, "in_equilibrium_with": ["solid CuTe from the Materials Project"]}, "opposite_growth": {"chemical_potentials_from_elements_at_0_K_eV": {"Cu": 0.0, "Nb": -0.65}, "in_equilibrium_with": ["elemental Cu", "solid NbTe₂ from the Materials Project"], "adds_to_formation_energy_eV": 1.42}, "unpaired_electrons": {"+1": null, "0": null, "-1": null, "-2": 2}}, "structure": {"cell": {"a": 5.906}, "sites": [["Cu", "3c", 0, 0.5, 0.5], ["Nb", "1b", 0.5, 0.5, 0.5], ["Te", "4e", 0.2408, 0.2408, 0.2408]], "relaxed_in": "r²SCAN+rVV10", "starting_structure": "a calculated one from the Materials Project"}, "ground_state": {"method": "r²SCAN+rVV10", "program": "our DFT code", "energy_above_hull_meV_per_atom": 0, "magnetic_order": "none"}, "notes_on_the_results": {"notes": ["Aligned by the mean electrostatic potential, HSE06's valence-band top lies 0.34 eV below r²SCAN+rVV10's, and its conduction-band bottom 0.11 eV above r²SCAN+rVV10's, whose gap is 1.07 eV with the supercell's settings. These values leave out spin–orbit coupling, which narrows the ground state's gap by 0.08 eV. Unless it is said below, a deep level stays put while those edges move, so its depth changes by that edge's shift.", "At a charge of −2, with two unpaired electrons and 64% of the atoms' spin on four Te and two Cu, it has 4 Te at 2.58 to 2.69 Å and 4 Cu at 2.61 to 3.13 Å, where Nb had 4 Te at 2.65 Å and 6 Cu at 2.95 Å (of which 2 Cu are now 3.16 to 3.27 Å away), and lies 0.4 Å off the site. At a charge of −1, with three unpaired electrons, it has 4 Te at 2.59 to 2.63 Å and 6 Cu at 2.85 to 3.03 Å, where Nb had 4 Te at 2.65 Å and 6 Cu at 2.95 Å. At a charge of 0, it has 4 Te at 2.48 to 2.60 Å and 3 Cu at 2.58 to 2.62 Å, where Nb had 4 Te at 2.65 Å and 6 Cu at 2.95 Å (of which 3 Cu are now 3.34 to 3.42 Å away), and lies 0.6 Å off the site. At a charge of +1, with one unpaired electron and 55% of the atoms' spin on three Te and three Cu, it has 4 Te at 2.53 to 2.72 Å and 3 Cu at 2.58 to 2.72 Å, where Nb had 4 Te at 2.65 Å and 6 Cu at 2.95 Å (of which 3 Cu are now 3.21 to 3.41 Å away), and lies 0.5 Å off the site.", "The following capture's numbers are only for information, and aren't settled, since the energy of one of its two charges isn't. At a charge of −2 the defect can capture a hole from the valence-band top, which frees 1.19 eV. The atoms then move, by 4.0 amu^½ Å in mass-weighted distance, and give 0.11 eV to phonons, so the emission peaks at 1.08 eV. By the forces that set off that motion, the phonons' mean energy is 11 meV. That makes the band 0.08 eV wide at half its height in the cold, and 0.18 eV at 300 K. The classical barrier to capture and the Huang–Rhys factor are too sensitive to the small forces that were left on the initial structure to be given. Any error in HSE06's gap passes into these energies. Stiff modes rule the phonons' mean energy, so a Huang–Rhys factor made from it would be a lower bound. This isn't the light of a transition within Cu's own d or f shells, which wasn't calculated. In our tests in GaN, this method's emission peaks were 0.15 to 0.9 eV too low.", "Where Cu has a partly filled d or f shell, its levels are less sure, since r²SCAN misplaces such a shell. The spin isn't settled, since with two unpaired electrons the charge of 0 lies only about 0.02 eV higher than with none; and with one unpaired electron the charge of −1 lies only about 0.04 eV higher than with three.", "This method gives each carrier all of its band edge's move from r²SCAN to HSE06, or none of it, though a carrier may really take a part. Carriers that several atoms near the defect share are given none, which may leave the calculated state too low at a charge of +2, +1, 0, −1, −2 and −3. So the energy at a charge of +2, +1, 0, −1 or −2 turns on that, and isn't settled. That leaves the list of stable charges, the formation energy in mid-gap and the levels (+1/0), (0/−1) and (−1/−2) unsettled.", "The size correction reaches 2.6 eV, so the energy at a charge of −3 and −4 is less sure. Each charge's spin was chosen at a k-point that splits degenerate levels, and in PBEsol unless another came close there, so a higher one may be the true one. Only the nearest neighbours are listed, so longer bonds may be left out.", "With two or more holes, this defect may have a lower structure than the search found, since the atoms around it can then bond or move in more ways than were tried. So the values that this is likeliest to change aren't given, and the others are for the structures that were found."]}, "run_times": {"this_property": ["Our DFT code, r²SCAN single point, 2 runs (8 atoms): 13 s (256 k-points) and 15 s (54 k-points) on 4 vCPUs.", "Our DFT code, r²SCAN single point with band energies, 3 runs (8 atoms): from 7 s (54 k-points, bands at 19 k-points) to 11 s (5×5×5 k-mesh, bands at 4 k-points) on 4 vCPUs (Intel Xeon), summing to 26 s.", "Our DFT code, HSE06 single point with band energies (8 atoms, 5×5×5 k-mesh, bands at 5 k-points): 77 s on 16 vCPUs (AMD EPYC).", "Our DFT code, r²SCAN DFPT Γ-point phonons, permittivity and Born charges with their ground state (8 atoms, 5×5×5 k-mesh, further k-points of its own for the field's response): 90 s on 16 vCPUs (AMD EPYC).", "pydefect, finite-size charge corrections, 31 runs: 2 to 4 s each on 4 vCPUs, summing to 76 s.", "Its runs, timed or not, include those on the perfect crystal, and any on an element, but not those behind its hull of competing phases."]}}